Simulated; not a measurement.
{"formula": "CuZn2GaSe4", "space_group": "I-42m", "property": "point defect", "of": {"defect": "Se vacancy"}, "method": {"name": "DD-RSH-CAM supercell at one k-point, with the atoms held where r²SCAN left them after a search in PBEsol, and corrected for its size", "program": "VASP 6.6.1, with our DFT code for the band gap and the permittivities, and pydefect 0.10.1 for the correction", "known_error": "Seven anion vacancies' levels were 0.2 eV from measured ones on average."}, "notes": ["Charges from +2 to −4 were calculated, in a supercell of 48 atoms whose images lie 10.5 Å apart. There, at one mean-value k-point, away from Γ, VASP relaxed 20 defect structures with PBEsol, and then, with r²SCAN, the best at each charge that the defect held. A relaxation stops, often at its first step in the second functional, once it is predicted to gain under 4 meV more in the first or 8 meV in the second, and that gain is counted. One that runs out of steps may have up to 50 meV left. The size correction (after Kumagai and Oba) uses a static permittivity of 10.3 to 10.5 by axis.", "Only the nearest neighbours are listed, so longer bonds may be left out.", "The remaining notes are on the crystal's structure and ground state.", "r²SCAN puts Cu's and Ag's filled d levels too high, so such a compound's gap is typically 0.6 to 1.1 eV too narrow, and can close."], "caution": "Some of these results are doubtful; see the notes after them.", "values": {"host_band_gap_eV": 2.43, "stable_charges": [2, 0, -2], "further_charges_may_be_stable": true, "transition_levels": [{"charges": "+2/0", "above_valence_band_eV": 1.0, "below_conduction_band_eV": 1.43}, {"charges": "0/-2", "above_valence_band_eV": 2.4, "below_conduction_band_eV": 0.03}]}, "structure": {"cell": {"a": 5.641, "c": 11.197}, "sites": [["Cu", "2a", 0, 0, 0], ["Zn", "4d", 0, 0.5, 0.25], ["Ga", "2b", 0, 0, 0.5], ["Se", "8i", 0.2492, 0.2492, 0.1226]], "relaxed_in": "r²SCAN", "starting_structure": "a calculated one from the Materials Project"}, "ground_state": {"method": "r²SCAN", "program": "our DFT code", "energy_above_hull_meV_per_atom": 4, "magnetic_order": "none"}, "notes_on_the_results": {"notes": ["VASP then ran DD-RSH-CAM on five of the defect's structures and on the perfect cell, with the atoms held. Those are the states that were stable in r²SCAN or might become so, and the hybrid hasn't tested any other charge. The valence-band top is the perfect cell's highest level, moved by r²SCAN's step from its k-point to the true top, and the gap of 2.4 eV is DD-RSH-CAM's by our DFT code. DD-RSH-CAM's share of exact exchange falls from 100% at short range to 13% at long range, which is the inverse of the crystal's electronic permittivity, and is half way between at 0.4 Å. In our tests DD-RSH-CAM gives Cu₂O its measured gap, but makes those of CuCl, CuBr and CuI 0.5 to 0.8 eV too wide.", "As the Fermi level rises through the gap, the defect's charge goes from +2 to 0, then −2. (+2/0) lies 1.00 eV above the valence-band top and 1.43 eV below the conduction-band bottom. It takes more than one electron at once (negative U), and there the charge +1 lies 0.20 eV higher. (0/−2) lies 2.40 eV above the valence-band top and 0.03 eV below the conduction-band bottom. It takes more than one electron at once, but there the charge −1 lies 0.01 eV higher, so near that a negative U isn't shown.", "Counting from the valence-band top, the study from r²SCAN's energies, in HSE06's gap of 1.8 eV, has (+2/0) at 0.56 eV; (0/−1) at 1.64 eV; (−1/−2) at 1.78 eV. That puts (+2/0) 1.24 eV, (0/−1) 0.16 eV and (−1/−2) 0.02 eV below HSE06's conduction-band bottom.", "At a charge of +2, its nearest Cu (at first 2.42 Å away) moves about 0.55 Å outwards, its nearest Ga (at first 2.43 Å away) moves about 0.65 Å outwards, and its 2 nearest Zn (at first 2.45 Å away) move about 0.6 Å outwards. At a charge of 0, its nearest Cu (at first 2.42 Å away) moves about 0.55 Å outwards, its nearest Ga (at first 2.43 Å away) moves about 0.55 Å inwards, and its 2 nearest Zn (at first 2.45 Å away) move by up to 0.5 Å outwards and 0.5 Å inwards. At a charge of −2, one Zn atom nearby moves 1.4 Å towards the site, and then has 1 Cu at 2.54 Å, 1 Ga at 2.55 Å, 1 Zn at 2.62 Å and 2 Se at 2.81 to 2.98 Å, while one other Zn atom moves 1.2 Å.", "At a charge of −1, DD-RSH-CAM leaves a force of 0.7 eV/Å, net of any in the perfect cell, on an atom of a localised state that misses being stable by 0.01 eV, so that state might gain up to some tenths of an eV by relaxing.", "That near the conduction-band bottom, and at so high a charge, (0/−2) may not lie in the gap at all, given the error of the correction for the cell's size."]}, "run_times": {"this_property": ["Our DFT code, r²SCAN DFPT permittivity and Born charges with their ground state (8 atoms, 147 k-points, 8×8×8 k-mesh for the density and further k-points of its own for the field's response): 29 s on 16 vCPUs (AMD EPYC).", "Our DFT code, RPA@r²SCAN dielectric matrix at one q-point with its ground state (8 atoms, 4 k-points, 743 empty bands, 150 eV screening cutoff): 13 s on 16 vCPUs (AMD EPYC).", "Our DFT code, DD-RSH-CAM single point (8 atoms, 75 k-points): 38 s on 16 vCPUs (AMD EPYC).", "Our DFT code, r²SCAN single point (8 atoms, 75 k-points): 8 s on 4 vCPUs (Intel Xeon 6975P-C).", "Our DFT code, HSE06 single point (8 atoms, 75 k-points): 33 s on 16 vCPUs (AMD EPYC).", "Our DFT code, r²SCAN single point with band energies (8 atoms, 5×5×5 k-mesh, bands at 4 k-points): 11 s on 4 vCPUs (AMD EPYC).", "Our DFT code, r²SCAN DFPT Γ-point phonons, permittivity and Born charges with their ground state (8 atoms, 147 k-points, 8×8×8 k-mesh for the density and further k-points of its own for the field's response): 67 s on 16 vCPUs (AMD EPYC).", "pydefect, finite-size charge corrections, 27 runs: 2 to 3 s each on 4 vCPUs, summing to 62 s.", "Its runs, timed or not, include those on the perfect crystal, and the semilocal search for the defect's structures."]}}